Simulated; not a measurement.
{"formula": "C12H14N2", "space_group": "P2_1", "property": "band gap under pressure", "method": {"name": "r²SCAN+rVV10, from cells of slightly less and more volume with the shape and atoms relaxed, at 0 K", "program": "dft", "known_error": "In our tests of r²SCAN on nine mostly stiff crystals without moments, the gap's dE/d ln V was on average 1.0 eV from the measured one and its dE/dP 7 meV per GPa, though a soft crystal's error per GPa can be many times that."}, "notes": ["The remaining notes are on the crystal's structure and ground state.", "In a crystal of molecules, the gap in r²SCAN+rVV10 was typically 35 to 45% narrower than by G₀W₀ in our tests."], "caution": "Some of these results are doubtful; see the notes after them.", "values": {"gap_slope_with_pressure_meV_per_GPa": null, "gap_slope_with_log_volume_eV": null, "least_direct_gap_slope_with_log_volume_eV": null, "hydrostatic_bulk_modulus_GPa": null}, "structure": {"cell": {"a": 6.186, "b": 5.281, "c": 15.204, "beta": 98.57}, "sites": [["C", "2a", 0.0522, -0.0181, 0.2061], ["C", "2a", 0.0606, 0.6974, 0.8444], ["C", "2a", 0.1532, 0.1811, 0.5671], ["C", "2a", 0.1746, 0, 0.6341], ["C", "2a", 0.2545, 0.8199, 0.8301], ["C", "2a", 0.2888, 0.0059, 0.8953], ["C", "2a", 0.3333, 0.3245, 0.5523], ["C", "2a", 0.3759, 0.9589, 0.6874], ["C", "2a", 0.3972, 0.7651, 0.7612], ["C", "2a", 0.4449, 0.603, 0.3282], ["C", "2a", 0.4697, 0.1902, 0.9168], ["C", "2a", 0.4658, 0.7851, 0.3952], ["H", "2a", -0.0036, 0.211, 0.526], ["H", "2a", 0.0336, 0.8888, 0.6457], ["H", "2a", 0.0641, 0.3396, 0.7778], ["H", "2a", 0.0966, 0.098, 0.9965], ["H", "2a", 0.1656, 0.8907, 0.1676], ["H", "2a", 0.1462, 0.0447, 0.269], ["H", "2a", 0.288, 0.5726, 0.2869], ["H", "2a", 0.3185, 0.4655, 0.5001], ["H", "2a", 0.3256, 0.8971, 0.4068], ["H", "2a", 0.3575, 0.5775, 0.7324], ["H", "2a", 0.3742, 0.601, 0.0902], ["H", "2a", 0.449, 0.3557, 0.8732], ["H", "2a", 0.4318, 0.2581, 0.2073], ["H", "2a", 0.4786, 0.2563, 0.9852], ["N", "2a", 0.0192, 0.3007, 0.0866], ["N", "2a", 0.1227, 0.9878, 0.9429]], "relaxed_in": "r²SCAN+rVV10", "starting_structure": "a measured one from the Crystallography Open Database"}, "ground_state": {"method": "r²SCAN+rVV10", "program": "dft", "energy_above_hull_meV_per_atom": 142, "band_gap_eV": 3.83, "magnetic_order": "none"}, "notes_on_the_results": {"notes": ["Under pressure the cell's shape doesn't follow smoothly, so the numbers that follow may be far off, and don't count as results. With 2% less and more volume (steps of 0.02 in ln V), and the shape and atoms relaxed, the pressure changes by +0.25 and −0.22 GPa, which is a bulk modulus of 12.0 GPa. Each 1% of volume changes a by 0.01%, b by 0.87% and c by 0.07%, and the angles too. The r²SCAN+rVV10 gap changes by −54 meV when squeezed and by +53 meV when stretched, so dE/d ln V is 2.68 eV and dE/dP is −223.4 meV per GPa. The least direct gap changes by −42 meV when squeezed and by +37 meV when stretched, so its dE/d ln V is 1.98 eV and its dE/dP is −165.4 meV per GPa.", "Its elastic constants didn't settle whether the structure is mechanically stable, and these results are for it with its symmetry kept.", "The remaining notes are on the crystal's structure and ground state.", "Its volume ends 6% smaller than in the measured structure from which it began. The calculation leaves out thermal and zero-point expansion."]}, "run_times": {"this_property": ["r²SCAN+rVV10 relaxation in a fixed cell, 9 runs (56 atoms, 80 k-points): from 17 s (1 step) to 81 s (8 steps) on 16 vCPUs, summing to 7.4 min.", "r²SCAN+rVV10 single point with band energies, 3 runs (56 atoms, bands at 56 k-points): from 14 s to 22 s (both of those: 24 k-points) on 16 vCPUs, summing to 53 s.", "Together these used 2.2 vCPU-hours."]}}